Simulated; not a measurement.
{"formula": "Co6Zn2CN", "space_group": "P4/mmm", "property": "magnetic ground state among collinear orders", "method": {"name": "r²SCAN", "program": "dft", "known_error": "On metals of V to Ni other than oxides and halides in our tests, it told rightly whether a magnet has a net moment or is an antiferromagnet in 82 of 96, made strong magnets' net moments 14% too large on average, and gave moments to 13 of 22 that have no magnetic order. Its competing phases and elements may have used any of our builds. Put on one zero, their energies agreed within 0.13 meV per atom in nine of ten, but about one magnetic run in fifty ended in another state."}, "notes": ["The moments are spins alone, and a site's is that within a sphere whose radius is about 0.4 of its atom's shortest bond.", "A label such as Co1 counts that element's sites, in the structure's order.", "Moments that are too large can reverse the polarisation's sign, as they do in iron.", "In our tests r²SCAN made most magnetic metals' net moments too large, a few by over half. A weak moment can be several times too large, and even a large one may not be real.", "r²SCAN puts the magnetic metals Cr, Fe and Co too low in energy beside many of their compounds, so this crystal's energy above the hull may be too high."], "caution": "Some of these results are doubtful; see the notes after them.", "structure": {"cell": {"a": 3.717, "c": 7.459}, "sites": [["Co", "2e", 0, 0.5, 0.5], ["Co", "2f", 0, 0.5, 0], ["Co", "2g", 0, 0, 0.2502], ["Zn", "2h", 0.5, 0.5, 0.247], ["C", "1a", 0, 0, 0], ["N", "1b", 0, 0, 0.5]], "relaxed_in": "r²SCAN", "starting_structure": "a calculated one, made by putting other elements into a structure from the Materials Project or the Crystallography Open Database and relaxing it with the learned potential PET-OMat"}, "values": {"magnetic_order": "ferromagnetic", "kind_of_order_is_decided_in_this_method": false, "net_moment_μB_per_formula_unit": 6.45, "magnetisation_T": 0.73, "site_moments_μB": {"Co1": 1.17, "Co2": 0.98, "Co3": 1.14, "Zn": -0.06, "C": -0.04, "N": 0.1}, "spin_polarisation_at_fermi_level_percent": -52, "list_of_orders": [{"order": "parallel spins", "energy_meV_per_magnetic_atom": 0}, {"order": "spins opposed in none of the Co1–Co1 pairs at 2.63 Å, half of the Co1–Co3 pairs at 2.63 Å, none of the Co2–Co3 pairs at 2.63 Å, none of the bridged Co1–Co1 pairs at 3.72 Å, half of the bridged Co3–Co3 pairs at 3.73 Å and half of the Co1–Co2 pairs at 3.73 Å", "energy_meV_per_magnetic_atom": 7.8}, {"order": "spins opposed in none of the Co1–Co1 pairs at 2.63 Å, half of the Co1–Co3 pairs at 2.63 Å, half of the Co2–Co3 pairs at 2.63 Å, none of the bridged Co1–Co1 pairs at 3.72 Å, all of the bridged Co3–Co3 pairs at 3.73 Å and all of the Co1–Co2 pairs at 3.73 Å", "energy_meV_per_magnetic_atom": 14.1}, {"order": "spins opposed in half of the Co1–Co1 pairs at 2.63 Å, half of the Co1–Co3 pairs at 2.63 Å, half of the Co2–Co3 pairs at 2.63 Å, all of the bridged Co1–Co1 pairs at 3.72 Å, all of the bridged Co3–Co3 pairs at 3.73 Å and none of the Co1–Co2 pairs at 3.73 Å", "energy_meV_per_magnetic_atom": 46}]}, "ground_state": {"method": "r²SCAN", "program": "dft", "energy_above_hull_meV_per_atom": 78}, "notes_on_the_results": {"notes": ["By their coarse meshes of k-points, the list's energies can be several meV off.", "The polarisation is averaged over about 0.1 eV, and is negative since it favours the minority spin.", "The magnetic order is undecided, since the lowest states are too close to rank with confidence. One of them has opposed spins and no net moment, and the values are for another. The pairs that N bridges at over 140° are Co–N–Co at 3.72 Å (180°).", "This is the lowest state found from 20 collinear starts. The list's distances and energies, per Co, are from rougher runs with fewer k-points, on the structure relaxed from parallel spins. With the two compared states relaxed and with the full k-points, the best other state (spins opposed in none of the Co1–Co1 pairs at 2.63 Å, none of Co1–Co3 at 2.63 Å, none of Co2–Co3 at 2.63 Å, none of bridged Co1–Co1 at 3.72 Å and half of Co1–Co2 at 3.73 Å) lies 0.4 meV per Co higher. The list leaves out further states, from +25 up."]}}